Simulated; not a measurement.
{"formula": "SiO2", "space_group": "Cm", "property": "band gap", "method": {"name": "HSE06, without phonons or spin–orbit coupling, but for the values that name the coupling", "program": "dft"}, "notes": ["Coordinates of k are in the reciprocal axes of the conventional cell.", "The remaining notes are on the crystal's structure and ground state.", "A real form can lie above another if it is made at high pressure or temperature. DFT can also misrank two forms, as r²SCAN puts rutile above anatase, and hcp Co above bcc."], "caution": "The crystal's structure or ground state is in some doubt; see the notes after the results.", "values": {"band_gap_eV": 7.41, "gap_type": "direct", "valence_top_at": "Γ", "conduction_bottom_at": "Γ", "least_direct_gap_eV": 7.41, "band_gap_with_spin_orbit_eV": 7.41}, "measured": ["Measured on SiO2 (phase not stated): band gap 9.0 eV (indirect).", "Measured on SiO2 (phase not stated): band gap 9.0 eV (300 K).", "Measured on SiO2 (amorphous, fused silica): band gap 9.0 eV (298 K).", "Measured on SiO2 (P42/mnm): optical gap 8.75 eV (single crystal, 290 K, optical absorption threshold)."], "structure": {"cell": {"a": 10.437, "b": 15.082, "c": 8.926, "beta": 105.6}, "sites": [["Si", "4b", 0, 0.1022, 0], ["Si", "4b", 0.0474, 0.2563, 0.7947], ["Si", "4b", 0.0985, 0.102, 0.3596], ["Si", "4b", 0.2077, 0.3975, 0.0193], ["Si", "4b", 0.2513, 0.2448, 0.5845], ["Si", "4b", 0.3054, 0.398, 0.3781], ["O", "2a", 0.0327, 0, 0.9714], ["O", "2a", 0.1469, 0, 0.3822], ["O", "2a", 0.6618, 0, -0.0016], ["O", "2a", 0.7705, 0, 0.4044], ["O", "4b", 0.0576, 0.1632, 0.8862], ["O", "4b", 0.069, 0.1291, 0.1785], ["O", "4b", 0.091, 0.3364, 0.9174], ["O", "4b", 0.1439, 0.2516, 0.6827], ["O", "4b", 0.2134, 0.1645, 0.4612], ["O", "4b", 0.237, 0.3696, 0.2001], ["O", "4b", 0.2494, 0.3373, 0.4934], ["O", "4b", 0.3407, 0.3839, 0.9617], ["O", "4b", 0.3968, 0.2254, 0.6964], ["O", "4b", 0.4649, 0.3856, 0.4165]], "relaxed_in": "r²SCAN", "starting_structure": "a measured one from the Crystallography Open Database"}, "ground_state": {"method": "r²SCAN", "program": "dft", "energy_above_hull_meV_per_atom": 21, "band_gap_eV": 6.39, "magnetic_order": "none"}, "notes_on_the_results": {"notes": ["The valence bands are as high at the zone-boundary point k = (0, 0, 0.5), to within 0.01 eV.", "Spin–orbit coupling doesn't change the gap in r²SCAN on this structure, and so is taken not to change HSE06's.", "The remaining notes are on the crystal's structure and ground state.", "The crystal's relaxation moved far from the starting structure.", "The crystal lies 21 meV per atom above another structure of this formula, a measured one (COD 9005017) in space group P3_221."], "on_the_method": {"known_error": "In our tests on 19 crystals other than halides to which it gave over 6 eV, HSE06 missed the measured gap, mostly an edge of absorption, by 0.65 eV on average, and was usually too narrow."}}, "run_times": {"this_property": ["HSE06 single point with band energies (36 atoms, 8 k-points, bands at 2 k-points): 31 s on 16 vCPUs (AMD EPYC).", "r²SCAN+SOC single point with band energies (36 atoms, 18 k-points, with a search for the band edges over many further k-points): 4.6 min on 16 vCPUs (AMD EPYC).", "Together these used 81 vCPU-minutes.", "Of these, the runs added for a study of the band edges with spin–orbit coupling (methods run: r²SCAN+SOC) used 73 vCPU-minutes.", "A calculation may also rest on runs that weren't added for it."]}}